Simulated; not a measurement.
{"formula": "Ba3Nb2O8", "space_group": "R-3m", "property": "point defect", "of": {"defect": "Ba vacancy", "site": ["Ba", "6c", 0, 0, 0.1993]}, "method": {"name": "r²SCAN supercell at one k-point, searched from several starting structures in PBEsol, corrected for its size, and set against HSE06's band edges", "program": "VASP 6.6.1, with our DFT code for the band edges and the permittivity, and pydefect 0.10.1 for the correction", "known_error": "This sort of defect wasn't checked systematically, but donors' levels deeper than 0.1 eV were 0.4 eV from measured ones on average, and anion vacancies' 0.6 eV; formation energies were 0.5 eV off for Schottky and Frenkel pairs, nearly all in halides, and a like calculation of neutral oxygen vacancies was 0.8 eV off."}, "notes": ["Charges from +2 to −2 were calculated, in a supercell of 52 atoms whose images lie 10.0 Å apart. There, at one mean-value k-point, away from Γ, VASP relaxed 16 defect structures with PBEsol, and then, with r²SCAN, the best at each charge that the defect held. A relaxation stops, often at its first step in the second functional, once it is predicted to gain under 4 meV more in the first or 8 meV in the second, and that gain is counted. One that runs out of steps may have up to 50 meV left. The size correction (after Kumagai and Oba) uses a static permittivity taken as 10 to 63 by axis. In our DFT code's perturbation theory with r²SCAN a polar vibration is imaginary, at 23i cm⁻¹, so the crystal has no static permittivity of its own, and that vibration is taken as real and very soft. Of two sites it is on the one that is lowest at a charge of −2, by 1.31 eV in PBEsol. Its other charges were started only there, and on another site its levels may differ.", "The remaining notes are on the crystal's structure and ground state.", "In a wide-gap oxide of Ti, V, Nb, Ta, Mo or W, the gap in r²SCAN is typically 0 to 15% below the measured edge of absorption, by our tests."], "caution": "Some of these results are doubtful; see the notes after them.", "structure": {"cell": {"a": 6.06, "c": 21.367}, "sites": [["Ba", "3a", 0, 0, 0], ["Ba", "6c", 0, 0, 0.1993], ["Nb", "6c", 0, 0, 0.4055], ["O", "6c", 0, 0, 0.3196], ["O", "18h", 0.1663, 0.8337, 0.5655]], "relaxed_in": "r²SCAN", "starting_structure": "a measured one from the Crystallography Open Database"}, "values": {"stable_charges": null, "transition_levels": null, "formation_energy_with_fermi_level_at_valence_band_top_eV": null, "formation_energy_with_fermi_level_in_mid_gap_eV": null}, "ground_state": {"method": "r²SCAN", "program": "our DFT code", "energy_above_hull_meV_per_atom": 24, "magnetic_order": "none"}, "notes_on_the_results": {"notes": ["By its imaginary polar vibration the perfect crystal would distort at 0 K, and these numbers are for the undistorted form.", "The band edges are HSE06's, by our DFT code, 6.1 eV apart. Aligned by the mean electrostatic potential, HSE06's valence-band top lies 0.74 eV below r²SCAN's, and its conduction-band bottom 0.11 eV above r²SCAN's, whose gap is 5.29 eV with the supercell's settings. Unless it is said below, a deep level stays put while those edges move, so its depth changes by that edge's shift.", "The defect's levels aren't settled, since at a charge of 0 the whole cell rearranged. Started from the same rearrangement, the perfect supercell falls by 0.15 eV in PBEsol, so at the search's rough settings the crystal itself isn't stable.", "The study goes on without counting those runs of the defect, so none of the numbers below is settled. That leaves no calculated state at a charge of 0, though one there may be stable. It may lie far lower, so any formation energy below may be far too high, and any charge beyond those that were calculated is a guess. As the Fermi level rises through the gap, the defect's charge goes from 0 to −1, then −2. (0/−1) isn't settled: at a charge of 0, a state that holds its hole may be missing. (−1/−2) lies 1.29 eV above the valence-band top and 4.85 eV below the conduction-band bottom: its hole traps itself on a single O (one with 2 Ba and 1 Nb neighbours). That comes from the closed shell's own orbital, counted from the band edge, which avoids the self-interaction that spreads such a carrier. This level moves with that edge, so HSE06's shift is no part of its depth. It isn't known whether the defect can turn positive.", "At a charge of −2, its 10 nearest O (at first 2.57 to 3.11 Å away) move by up to 0.2 Å outwards. At a charge of −1 the defect has the trapped hole. 71% of its orbital is on one O, with 14% on another O nearby. The first O's bond to Nb, of 1.84 Å, lengthens by 0.11 Å, and its 2 bonds to Ba, of 3.42 to 3.47 Å, lengthen by between 0.30 and 0.35 Å. The O moves 0.21 Å relative to those neighbours.", "Formation energy, not settled: 1.17 eV with the Fermi level in mid-gap (5.99 eV or less at the valence-band top and −4.98 eV at the conduction-band bottom), under the conditions of growth that favour the defect most, with a chemical potential, counted from the element at 0 K, of −4.67 eV for Ba, in equilibrium with O₂ gas at 1000 K and 1 bar, solid Ba₄Nb₂O₉ from the Materials Project and solid Ba₅Nb₄O₁₅ from the Materials Project. Under the conditions that favour it least, it costs 3.32 eV more. Where the energy is below zero, the defect would form until it had moved the Fermi level. These energies put the crystal 24 meV per atom above its competing phases of other formulas, which is within the functional's error, so it is taken as level with them, which narrows the chemical potentials' range or fixes them.", "At a charge of −1 the defect can capture an electron from the conduction-band bottom, which frees 4.85 eV. Its luminescence isn't settled, since its levels aren't, so these numbers are only for information. The atoms then move, by 5.6 amu^½ Å in mass-weighted distance, and give 1.17 eV to phonons, so the emission peaks at 3.69 eV. Of that relaxation, 0.61 eV is the correction for the cell's size, mostly for the ions' polarisation beyond it. The motion and its forces are only those within the cell. By the forces that set off that motion, the phonons' mean energy is 64 meV, and so the Huang–Rhys factor is 18. That makes the band 0.64 eV wide at half its height in the cold, and 0.70 eV at 300 K. The two states' parabolas cross 2.9 eV up, which is the classical barrier to capture without light. Any error in HSE06's gap passes into these energies.", "At a charge of +2 and 0 at least one starting structure didn't settle, or rearranged the whole cell, and is left out. At a charge of 0 or above, the vacancy's holes can bond the anions around it in many ways. So further starting structures brought those anions together, or moved one towards the empty site. The most promising new structures, if any, were also relaxed in r²SCAN, and count where it finds them clearly lower. A still lower one isn't ruled out.", "These further numbers aren't settled. A state at a charge of 0 isn't counted, since the whole cell rearranged. If it is counted, then by r²SCAN's own states, at 0 and −2, without the trapped one, (0/−2) lies 0.72 eV above the valence-band top. A rearranged cell's energy may include the 0.15 eV that the perfect supercell gains too."]}, "run_times": {"this_property": ["Our DFT code, r²SCAN single point (13 atoms, 50 k-points): 8 s on 4 vCPUs (AMD EPYC).", "Our DFT code, HSE06 single point with band energies (13 atoms, 25 k-points, bands at 5 k-points): 47 s on 16 vCPUs (AMD EPYC).", "Our DFT code, r²SCAN single point with band energies (13 atoms, 108 k-points, bands at 4 k-points): 7 s on 4 vCPUs (AMD EPYC).", "Our DFT code, r²SCAN DFPT Γ-point phonons, permittivity and Born charges with their ground state (13 atoms, 50 k-points, further k-points of its own for the field's response): 22 s on 16 vCPUs (AMD EPYC).", "pydefect, finite-size charge corrections, 14 runs: 2 to 4 s each on 4 vCPUs, summing to 39 s.", "Its runs, timed or not, include those on the perfect crystal, and any on an element, but not those behind its hull of competing phases."]}}